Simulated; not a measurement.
{"formula": "Nd3NiGaS7", "space_group": "P6_3", "property": "lattice thermal conductivity", "of": {"temperature_K": 600}, "method": {"name": "the phonons' Boltzmann equation with three-phonon, four-phonon and isotope scattering but none by spins, and wave-like tunnelling between branches, on forces from r²SCAN", "program": "Our DFT code, phono3py 4.13 and FourPhonon 1.3, with our own scripts for the force constants", "known_error": "In our test of r²SCAN near 300 K on 7 crystals with such strongly damped phonons, it was typically a factor of 1.4 from the measured value, and mostly too low. None of those was a metal or a magnet, or held hydrogen."}, "notes": ["The crystal is taken as perfectly ordered, and any mixing of its elements on one kind of site, as in a solid solution, would usually lower the conductivity, and greatly if their masses differ widely.", "The conductivity is a mean over directions, for the perfect lattice as it is at 0 K, whether or not that survives to this temperature.", "The force constants were fitted to the forces in 58 randomly displaced supercells, with Born charges found by perturbation theory in our DFT code with PBEsol+U, on the crystal as relaxed in that, with a U of 6.2 eV on Ni.", "The forces are those of the antiferromagnetic state that was calculated, at 0 K. Heat that the spins carry is left out, and so is their scattering of phonons. That scattering would lower the lattice's part, above all where the spins are disordered. In our test at 300 K, MnF₂, MnO and MnTe, and NiO and Fe₂O₃ with a U, came out at 0.7 to 1.4 times their measured conductivities, but Cr₂O₃ at 3.4 times.", "The strongest bonds set the cubic forces' share, which says little of a loosely held atom.", "The carriers' medians are weighted by the heat that each mode carries, and that of the free path needn't be the product of the other two. These medians follow whichever modes still carry the heat, so more scattering can raise them.", "Branches are counted from the lowest at each wavevector.", "The phonons' mesh has 225 wavevectors, and a listed mode's share of the heat is that of all its equivalent wavevectors together. The modes nearest Γ also stand for the longer waves that the mesh misses, so their shares, and those of the lowest frequencies, depend on the mesh.", "Tunnelling between branches is in the conductivity, and is left out of the shares of the heat and of the medians.", "The 4f levels of Nd, which scatter phonons and hold heat in a real crystal, are left out.", "An element's sites are numbered in the order in which the structure lists them.", "The heat capacity and the diffusivity too are the vibrations' alone.", "Wavevectors q are in the reciprocal axes of the conventional cell.", "Our tests of these vibrations against measurement had no crystal with a partly filled 4f shell in the core.", "The remaining notes are on the crystal's structure and ground state.", "Nd is calculated as trivalent, with its 4f electrons held in the core, so their moment and levels are left out. Its PAW file is pslibrary's, regenerated with an added f projector that was set by agreement with VASP.", "r²SCAN can choose the wrong magnetic order, or give one to a crystal that really has none."], "caution": "Some of these results are doubtful; see the notes after them.", "structure": {"cell": {"a": 9.881, "c": 6.208}, "sites": [["Nd", "6c", 0.1554, 0.3757, 0], ["Ni", "2a", 0, 0, 0.3222], ["Ga", "2b", "1/3", "2/3", 0.4235], ["S", "2b", "1/3", "2/3", 0.7846], ["S", "6c", 0.0915, 0.5686, 0.2765], ["S", "6c", 0.0962, 0.2265, 0.5836]], "relaxed_in": "r²SCAN", "starting_structure": "a calculated one from the Materials Project"}, "values": {"conductivity_W_per_m_K": 0.94, "conductivity_by_axis_W_per_m_K": {"a": 0.78, "b": 0.78, "c": 1.3}, "isotopically_pure_conductivity_W_per_m_K": 0.95, "conductivity_in_100_nm_grains_W_per_m_K": 0.81, "conductivity_by_axis_within_one_100_nm_grain_W_per_m_K": {"a": 0.68, "b": 0.68, "c": 1.1}, "frequency_below_which_heat_is_carried_in_100_nm_grains_cm-1": {"50%": 39, "90%": 101}, "percent_of_heat_by_the_lowest_three_branches_in_100_nm_grains": 69, "lattice_thermal_diffusivity_mm2_per_s": 0.51, "isochoric_heat_capacity_MJ_per_m3_K": 1.85, "heat_carriers": {"median_free_path_nm": 16, "median_speed_km_per_s": 2.2, "median_lifetime_ps": 6.4, "percent_of_heat_capacity_that_carries_half_the_heat": 0.48}, "frequency_below_which_heat_is_carried_cm-1": {"50%": 36, "90%": 88}, "percent_of_heat_by_frequency_cm-1": {"0 to 40": 58, "40 to 60": 20, "60 to 80": 10, "80 to 100": 4, "100 to 120": 2, "120 to 140": 2, "over 140": 4}, "percent_of_heat_by_branch": {"1": 28, "2": 26, "3": 20, "4": 3, "5": 2, "6": 2, "7 to 72": 17}, "modes_that_carry_the_most_heat": [{"branch": 3, "at": "q = (0, 0, 1/9)", "equivalent_wavevectors": 2, "frequency_cm-1": 26, "speed_km_per_s": 4.3, "lifetime_ps": 27, "percent_of_heat": 7.7}, {"branch": 2, "at": "q = (1/5, 0, 1/9)", "equivalent_wavevectors": 12, "frequency_cm-1": 26, "speed_km_per_s": 2.4, "lifetime_ps": 12, "percent_of_heat": 6.8}, {"branch": 1, "at": "q = (1/5, 0, 0)", "equivalent_wavevectors": 6, "frequency_cm-1": 20, "speed_km_per_s": 2.4, "lifetime_ps": 17, "percent_of_heat": 5.8}, {"branch": 1, "at": "q = (1/5, 0, 1/9)", "equivalent_wavevectors": 12, "frequency_cm-1": 22, "speed_km_per_s": 2.1, "lifetime_ps": 13, "percent_of_heat": 5.4}, {"branch": 2, "at": "q = (1/5, 0, 0)", "equivalent_wavevectors": 6, "frequency_cm-1": 21, "speed_km_per_s": 2.6, "lifetime_ps": 13, "percent_of_heat": 5.4}, {"branch": 3, "at": "q = (1/5, 0, 1/9)", "equivalent_wavevectors": 12, "frequency_cm-1": 43, "speed_km_per_s": 3.2, "lifetime_ps": 5.3, "percent_of_heat": 5.1}, {"branch": 3, "at": "q = (1/5, 0, 0)", "equivalent_wavevectors": 6, "frequency_cm-1": 33, "speed_km_per_s": 3.3, "lifetime_ps": 7.7, "percent_of_heat": 5.0}, {"branch": 1, "at": "q = (1/5, 0, 2/9)", "equivalent_wavevectors": 12, "frequency_cm-1": 33, "speed_km_per_s": 2.4, "lifetime_ps": 7.8, "percent_of_heat": 3.4}], "heat_capacity_weighted_anharmonic_linewidth_percent_of_frequency": 4.9, "cubic_forces_at_classical_thermal_displacements_percent_of_harmonic": 26, "four_phonon_percent_of_heat_carrying_phonons_scattering": 8, "tunnelling_percent_of_conductivity": 26}, "ground_state": {"method": "r²SCAN", "program": "our DFT code", "energy_above_hull_meV_per_atom": 0, "magnetic_order_without_4f_moments": "antiferromagnetic"}, "notes_on_the_results": {"notes": ["The conductivity would be 7% higher without four-phonon scattering, and unchanged in the relaxation-time approximation.", "Our own correction for the longest sound waves, which phono3py's mesh samples poorly, gives 13% of the conductivity.", "The grains' walls are taken to scatter every phonon. The conductivity in grains includes 0.25 W/(m K) of tunnelling, which was calculated again with the walls' scattering added to the modes' widths. The values by axis within one grain include tunnelling.", "Tunnelling isn't calculated again for the mean values without four-phonon scattering and with one isotope of each element, but is held at 0.25 W/(m K).", "By the fitted force constants, the lowest optical mode at Γ is 46 cm⁻¹, moving the atoms mostly perpendicular to c, with 86% of its kinetic energy on Nd and 14% on S; and the lowest mode of the waves that double the cell, at M, is 38 cm⁻¹, moving the atoms mostly perpendicular to c, with 72% of its kinetic energy on Nd and 20% on S (12% on S2). Under 40 cm⁻¹ the fit can be off by tens of cm⁻¹, and can hide a weak instability. A mode can be low because its atoms are heavy, so these shares needn't show which atom is held most loosely.", "At 600 K its phonons are strongly damped. Heat then also shifts their frequencies, which is left out, and can change the value by a third or more.", "A separate calculation of its harmonic spectrum, by frozen waves, found no imaginary mode at its own wavevectors.", "The remaining notes are on the crystal's structure and ground state.", "Without a U, the gap in r²SCAN of a compound with moments on an open d shell can be several times too narrow."]}, "run_times": {"this_property": ["Drawing of randomly displaced supercells: 2 s on 4 vCPUs (AMD EPYC).", "Our DFT code, r²SCAN single point, 62 runs (spin-polarised): from 23 s (72 atoms, 3 k-points) to 3.6 min (120 atoms, 12 k-points) on 16 vCPUs (AMD EPYC), summing to 52 min.", "Our DFT code, PBEsol+U single point (24 atoms, 36 k-points, spin-polarised): 80 s on 4 vCPUs (AMD EPYC).", "Our DFT code, PBEsol+U single point (24 atoms, 96 k-points, spin-polarised): 52 s on 16 vCPUs (AMD EPYC).", "Our DFT code, PBEsol+U relaxation (24 atoms, 36 k-points, spin-polarised, 7 steps): 2.6 min on 16 vCPUs (AMD EPYC).", "Our DFT code, PBEsol+U single point with band energies, 3 runs (24 atoms, 96 k-points, spin-polarised): from 54 s (bands at 9 k-points) to 97 s (bands at 59 k-points) on 16 vCPUs (AMD EPYC), summing to 3.7 min.", "Our DFT code, PBEsol+U DFPT permittivity and Born charges with their ground state (24 atoms, 45 k-points, 288-point k-mesh for the field's response in a reduced basis, spin-polarised): 11 min on 32 vCPUs (Intel Xeon).", "phono3py and FourPhonon, phonon Boltzmann transport with three-phonon scattering and randomly sampled four-phonon processes, after a fit of force constants to given forces (24 atoms, 225 three-phonon q-points): 3.0 min on 16 vCPUs (Intel Xeon).", "Together these used 23 vCPU-hours."]}}